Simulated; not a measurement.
{"formula": "NpRhIr2B2", "space_group": "Cmmm", "property": "electric field gradients and quadrupole couplings", "method": {"name": "r²SCAN", "program": "dft", "known_error": "These runs use the DFT code's usual PAW data, as the ground state did."}, "notes": ["The gradients are for atoms at rest. Vzz is the tensor's principal value of largest size. A coupling is the size of eQVzz/h, for the isotope's tabulated quadrupole moment Q (Stone, IAEA, INDC(NDS)-0833, 2021).", "Spin–orbit coupling is left out, which can move the gradients at and beside Np and Ir. In our tests it moved some heavy elements' by next to nothing, and Bi's in Bi₂Se₃ by over half.", "The gradients are those of the magnetic state, whose order, uneven filling of the orbitals or slight distortion can give a site a gradient or an asymmetry that the structure's symmetry forbids. Where it makes a site's atoms differ, the largest is given. An NQR line leaves out the hyperfine field of that order, which would split it.", "The remaining notes are on the crystal's structure and ground state.", "A partly filled 5f shell has several states in r²SCAN, and a calculation can end in one that is up to 0.1 eV per atom above the lowest, with another gap and another ranking of the magnetic orders. In our tests, r²SCAN's volumes for metals with moments on uranium, plutonium or americium ran from 6% too small to 15% too large.", "The ground state's moments on neptunium are the spins alone, without the orbital moments that spin–orbit coupling brings. The real moments on neptunium, and their order, may be quite different, and in many such metals they vanish.", "DFT can miss strong correlation in the 5f bands of neptunium, so the real states at the Fermi level may be quite different.", "r²SCAN can give a metal moments that are too large, or that the real one lacks, and can choose the wrong order."], "caution": "Some of these results are doubtful; see the notes after them.", "structure": {"cell": {"a": 5.518, "b": 9.505, "c": 3.075}, "sites": [["Np", "2a", 0, 0, 0], ["Rh", "2c", 0.5, 0, 0.5], ["Ir", "4f", 0.25, 0.25, 0.5], ["B", "4i", 0, 0.3337, 0]], "relaxed_in": "r²SCAN", "starting_structure": "a guess, made by putting other elements into another crystal's structure, and relaxing or resizing it with learned potentials"}, "values": {"sites": {"Np": {"Vzz_1e21_V_per_m2": null}, "Rh": {"Vzz_1e21_V_per_m2": -1.52, "asymmetry": 0.01}, "Ir": {"Vzz_1e21_V_per_m2": 11.4, "asymmetry": 0.86, "Vzz_axis": "along c", "isotope": "191Ir", "quadrupole_coupling_size_MHz": 225, "highest_NQR_line_MHz": 125}, "B": {"Vzz_1e21_V_per_m2": -0.2, "asymmetry": 0.65, "isotope": "11B", "quadrupole_coupling_size_MHz": 0.199, "highest_NQR_line_MHz": 0.106}}}, "ground_state": {"method": "r²SCAN", "program": "dft", "energy_above_hull_meV_per_atom": 0, "magnetic_order": "ferromagnetic", "kind_of_order_is_decided_in_this_method": false}, "notes_on_the_results": {"notes": ["In 10²¹ V/m², Vzz comes out as +60.7 (asymmetry 0.03) at Np. That isn't given as a value, since the f shell may be partly filled, and this calculation can't be relied on for which of its orbitals are filled.", "By Löwdin's projections in the DFT code, Ir's d orbitals hold 7.80 electrons, and dxy + dx²−y² − (dxz + dyz)/2 − dz² is +0.07, with z along the axis of Vzz. These counts move charge from anions to cations, so they compare only between sites with like neighbours, and to about 0.03 electron. A positive imbalance makes Vzz more positive, but uneven p orbitals, which aren't counted, often outweigh it.", "The gradient at Ir is less sure than the known error says.", "At Rh and B, a coarser mesh of k-points may change the gradient by up to a quarter, or by 0.04 × 10²¹ V/m² where it is small.", "Where the asymmetry is near 1, Vzz's sign and axis say little.", "The remaining notes are on the crystal's structure and ground state.", "The magnetic order is undecided, since the lowest states are too close to rank with confidence."]}, "run_times": {"this_property": ["r²SCAN single point with electric field gradients (6 atoms, 4,860 k-points, spin-polarised): 1.7 min on 16 vCPUs (Intel Xeon).", "r²SCAN single point with electric field gradients on a coarser k-mesh as a check (6 atoms, 2,304 k-points, spin-polarised): 75 s on 4 vCPUs (Intel Xeon).", "r²SCAN single point (6 atoms, 1,080 k-points, spin-polarised): 53 s on 4 vCPUs (AMD EPYC).", "Together these used 36 vCPU-minutes."]}}